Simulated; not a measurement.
{"defect": "interstitial H", "place": "0.7 Å into the amorphous HfO₂ from interface 2, the lower cation-terminated (001) face of GaAs under HfO₂", "stack": "HfO₂ on Ga-terminated GaAs(001)", "series": ["interstitial H in a stack of HfO₂ on Ga-terminated GaAs(001), by its depth at interface 2, the lower cation-terminated (001) face of GaAs under HfO₂"], "model": "The clean cell has 215 atoms and is 11.3 × 11.3 Å in the plane. It repeats 15 Å of GaAs and 13 Å of amorphous HfO₂, with no vacuum. The cell is a periodic stack of 15 Å of GaAs(001), at its own r²SCAN lattice in the plane, and 13 Å of amorphous HfO₂, of about 9.5 g/cm³. The channel's two faces have 30 Ga–O and 2 Ga–H bonds. The film has just enough oxygen to close every shell. The learned potentials NEP89 and PET-MAD melted the film and cooled it over about 160 ps, with restraints that kept the faces' chosen bonds, the layers and a small dipole, and kept it from crystallising. It was chosen from several such quenches for a clean gap and a weak field in the channel, in r²SCAN. r²SCAN made and undid 12 defects in it, to let it settle, and relaxed its atoms and its period. A real interface has many local structures, and this is only one model.", "method": "Plane-wave PAW DFT in our DFT code, with waves that fade out about a cutoff of 510 eV and end at 561, the one k-point (¼, ¼, ¼) and 0.01 eV of Gaussian smearing. The meta-GGA r²SCAN and the screened hybrid HSE06 each relaxed all the atoms, at a fixed lattice. The learned potential PET-MAD, which knows no charge, relaxed 116 starts near this site and proposed 31 forms. Rough neutral single points, and then the relaxed states' orbitals, suggested which charges could be stable with the Fermi level between about -1.6 and 2.8 eV on HSE06's scale below. No charge past ±4 was tried, nor past ±2 in a cell that differs from the clean one only by an O atom or an added H. r²SCAN relaxed the likeliest forms, and some that were built by rule, with the charge +1, 0 or −1. In each charge that it held, it also relaxed any new form among the lowest two that another learned potential found from those forms and 32 or more distortions. That search had two rounds, whose starts and forms are counted together, repeats included. The second had more and other distortions, and handed up to twice as many forms to r²SCAN. HSE06 relaxed the lowest of them and further starts, with the charge +1, 0 or −1. Each charge's lowest state was then solved again, in every functional, with a free spin and a search for lower electronic states. A charge counts only if it stays at the defect. Its periodic images are removed by this study's own solution of Komsa and Pasquarello's model, with a Gaussian charge and a fitted dipole between layers of calculated permittivity, lined up at the far atoms. As a check, HSE06 relaxed each state again in a cell of twice the area, without that search. A layer's band edges are calculated apart, in the same functional on a k-mesh, and lined up by the potential at its inner atoms. They are the bulk material's, and lack a thin layer's confinement, though a monolayer's are those of the lone sheet. A crystal's have r²SCAN's shift from spin–orbit coupling, which nothing else has, and a glass's lie in the tails of its bands. No energy has vibrations or temperature.", "known_errors": "Against 10 measured levels of dangling bonds at Si and SiC under SiO₂, HSE06 was 0.58 eV off on average (28% of the gap). That failed our check, as it did no better between like cases than predicting no change. On Si its +1/0 levels were on average 0.31 eV too low (28%), and its 0/−1 levels 0.13 eV too high (12%). On SiC those of a C adatom over a second-layer C, which may not be the measured centre, were 2.01 eV too high (62%). Against 46 measured levels of main-group defects in bulk crystals, placed in the middle of such stacks' channels, HSE06 gave a value for 43, and was 0.13 eV off on average (7% of the gap). That missed our marks, but beat predicting no change between like cases. Against 24 measured levels of transition metals placed likewise, HSE06 was 0.18 eV off on average (13% of the gap). That passed our check. Against 9 measured levels in insulators, which are less surely assigned, HSE06 gave a value for 7, and was 0.54 eV off on average (8% of the insulator's calculated gap), mostly too low. That missed our marks, but beat predicting no change between like cases. Against 36 measured valence offsets at insulators, HSE06 was 0.73 eV off on average (36% of their size), mostly too low. That missed our marks, but beat predicting no change between like cases. HSE06's isotropic hyperfine couplings were a median of 22% from 9 measured ones. That missed our marks, but beat predicting no change between like cases. This stack's HSE06 barrier for holes from GaAs into amorphous HfO₂, as a mean over its interfaces, is 0.19 eV (8%) under the median of 3 laboratories' measurements, which span 0.8 eV. This stack's HSE06 barrier for electrons from the valence edge of GaAs into amorphous HfO₂, as a mean over its interfaces, is 0.06 eV (2%) over one laboratory's measurement. A 4×4 k-mesh moved r²SCAN's formation energies of seven defects by up to 0.03 eV (about 1%) in a stack on Si that is 12 Å wide, and a Si vacancy's by 0.18 eV (about 5%) in one of 11 Å. The search for forms had one round unless the method says two, and it can miss a lower one, above all in a glass. After one round, a harder search put some charge over 0.1 eV lower in r²SCAN in 18 of 70 random defects, by 0.55 eV on average (19% of those formation energies) and up to 1.3. After two, a third round did so in 8 of 50 others, by 0.47 eV on average (23% of those formation energies) and up to 1.0. A state with fewer than two unpaired electrons had our DFT code's light search for lower electronic states, and its standard one lowered none of 180 such states. In 139 defects, VASP's r²SCAN levels on the same structures differed by 0.02 eV on average (0.8% of the first layer's HSE06 gap).", "notes": ["In charge −1 the atoms ended in different forms in HSE06 and r²SCAN, so part of their difference is one of structure.", "In HSE06's charge 0 and −1 the H is no atom or hydride, but still a proton on an anion, and each electron beyond charge +1 lies on the stack's own atoms beside it.", "The defect may have further levels in its own layer's wider gap, since a charge whose orbital lies in the bands of GaAs can't be kept on it here.", "At a level outside the gap of GaAs, one of the two charges would in time give its carrier to those bands. It stays at the defect here, since this thin cell's gap is wider or its own atoms hold it."], "conventions": "Edges, levels and orbitals count from each functional's own valence edge of GaAs, where that layer comes nearest to the defect. A formation energy has the Fermi level there, and exchanges atoms with H₂ molecules. Atoms keep their numbers in the clean stack. The near atoms' places count from the defect's centre, with z across the layers. Each is at its periodic image nearest that, so a bond may cross the cell's edge. An IAO charge is an atom's charge in our DFT code's intrinsic atomic orbitals. A distortion includes any shift of whole layers against each other, which so small a cell can exaggerate.", "band_edges_eV": {"HSE06": {"GaAs": {"valence": 0.0, "conduction": 1.25}, "amorphous HfO₂": {"valence": -2.19, "conduction": 3.36}}, "HISS": {"GaAs": {"valence": 0.0, "conduction": 1.62}, "amorphous HfO₂": {"valence": -2.57, "conduction": 3.78}}, "TASK": {"GaAs": {"valence": 0.0, "conduction": 1.56}, "amorphous HfO₂": {"valence": -1.79, "conduction": 3.53}}, "r²SCAN": {"GaAs": {"valence": 0.0, "conduction": 0.85}, "amorphous HfO₂": {"valence": -1.65, "conduction": 2.79}}, "G₀W₀ from HSE06, in the bulk crystal, on HSE06's scale, with no like correction to the defect's levels": {"known_error": "G₀W₀'s edges aren't shown to be better than the hybrids'. It has no vertex terms or vibrations, its gap of Si is 1.41 eV, or 26% over the 1.12 measured at room temperature, and a start from r²SCAN made seven crystals' gaps 6 to 15% narrower.", "GaAs": {"valence": -0.58, "conduction": 0.91}}}, "lowest held charges as the Fermi level rises through the gap of GaAs": {"HSE06": ["+1"], "HISS": ["+1"], "TASK": ["+1", "−1"], "r²SCAN": ["+1"]}, "charge_transition_levels": [{"charges": "+1/0", "eV": {"HSE06": 1.86, "HISS": 2.17, "TASK": 1.97, "r²SCAN": 1.53}, "against GaAs": {"over the conduction edge": ["HSE06", "HISS", "TASK", "r²SCAN"]}, "in_HSE06": {"both_charges_can_be_the_lowest": false, "mass_weighted_distortion_angstrom_root_u": 5.4, "that without the shift of the whole GaAs against the rest": 4.6, "from the edges of GaAs, eV": {"over_valence": 1.86, "under_conduction": -0.61}, "from the edges of amorphous HfO₂, eV": {"over_valence": 4.05, "under_conduction": 1.5}, "at the fixed atoms of charge 0": {"vertical_level_eV": 1.28, "relaxation_energy_eV": 0.58}, "eV in a cell of twice the area": 1.87}}, {"charges": "+1/−1", "eV": {"HSE06": 1.47, "HISS": 1.7, "TASK": 1.45, "r²SCAN": 1.27}, "against GaAs": {"over the conduction edge": ["HSE06", "HISS", "r²SCAN"], "in the gap": ["TASK"]}, "in_HSE06": {"both_charges_can_be_the_lowest": true, "mass_weighted_distortion_angstrom_root_u": 19.8, "that without the shift of the whole GaAs against the rest": 17.3, "note": "The two charges differ in their bonds, so the distortion and any relaxation energy include that rebonding, which may have a barrier.", "from the edges of GaAs, eV": {"over_valence": 1.47, "under_conduction": -0.23}, "from the edges of amorphous HfO₂, eV": {"over_valence": 3.67, "under_conduction": 1.89}, "eV in a cell of twice the area": 1.43}}, {"charges": "0/−1", "eV": {"HSE06": 1.09, "HISS": 1.24, "TASK": 0.93, "r²SCAN": 1.01}, "against GaAs": {"in the gap": ["HSE06", "HISS", "TASK"], "over the conduction edge": ["r²SCAN"]}, "in_HSE06": {"both_charges_can_be_the_lowest": false, "mass_weighted_distortion_angstrom_root_u": 17.6, "note": "The two charges differ in their bonds, so the distortion and any relaxation energy include that rebonding, which may have a barrier.", "from the edges of GaAs, eV": {"over_valence": 1.09, "under_conduction": 0.16}, "from the edges of amorphous HfO₂, eV": {"over_valence": 3.28, "under_conduction": 2.27}, "eV in a cell of twice the area": 0.99}}], "U = E(q+1) + E(q−1) − 2E(q), in eV, by q": {"0": {"HSE06": -0.77, "HISS": -0.93, "TASK": -1.04, "r²SCAN": -0.52}}, "charge_states": [{"charge": "+1", "formation_energy_eV": {"HSE06": -1.4, "HISS": -1.62, "r²SCAN": -1.11}, "in_HSE06": {"net_spin_moment_mu_B": 0, "atoms": [{"atom": "H216", "bonds_angstrom": {"O106": 0.972}, "iao_charge": 0.39}, {"atom": "Hf189", "bonds_angstrom": {"O150": 1.997, "O152": 2.021, "O162": 2.095, "O114": 2.096, "O122": 2.108, "H96": 2.42, "O161": 2.496}, "iao_charge": 1.53, "iao_charge_in_the_clean_stack": 1.54}, {"atom": "O204", "bonds_angstrom": {"Hf156": 2.018, "Hf160": 2.032, "Hf116": 2.413}, "bond_angles_degrees": [84.3, 110.1, 155.5], "iao_charge": -0.78, "iao_charge_in_the_clean_stack": -0.78}], "new_bonds_angstrom": {"O106–H216": 0.97, "Hf116–O204": 2.41, "Hf124–O149": 2.67}, "broken_bonds_angstrom": {"Hf189–O204": 3.27}, "largest_move_of_a_host_atom_angstrom": {"within 5 Å": 0.35, "beyond": 0.87}, "included_correction_for_periodic_images_eV": 0.02, "near_atoms_angstrom": {"H216": [-0.1, 0.12, -0.07], "O106": [0.48, -0.62, -0.31], "O105": [-1.4, 1.66, -0.36], "Ga2": [1.56, -1.17, 1.13], "Hf124": [0.45, -0.91, -2.48], "O176": [0.94, 1.12, -2.36], "O197": [-1.75, -1.06, -2.14], "Hf191": [-2.79, 0.68, -1.74], "Ga1": [-2.08, 2.36, 1.24], "As11": [-0.17, -2.19, 2.63], "Hf194": [-0.09, 2.93, -1.8], "As10": [2.51, 0.62, 2.54], "O102": [2.99, -2.12, 0.34], "O202": [2.35, -1.62, -2.36], "O110": [-3.75, -0.69, -0.41], "O155": [0.29, -3.03, -2.35], "O164": [-1.73, 2.03, -2.8], "Hf116": [0.45, 0.51, -5.9], "Hf160": [2.79, -1.36, -5.98], "O161": [0.62, -1.33, -6.86], "O204": [2.54, 0.33, -7.09], "O162": [2.92, -2.78, -7.48], "Hf156": [2.48, 1.42, -8.79], "Hf189": [1.61, -2.16, -9.0], "O114": [-0.47, -2.39, -9.11], "O150": [1.29, -0.25, -9.47], "O122": [1.33, -4.12, -9.72], "O152": [3.36, -2.26, -10.01], "H96": [1.21, -2.08, -11.38]}}, "change of HSE06's formation energy in a cell of twice the area, eV": 0.01, "higher_forms_without_the_electronic_search": {"r²SCAN": [{"eV_higher": 0.31, "net_spin_moment_mu_B": 0, "new_bonds_angstrom": {"O105–H216": 1.01}}, {"eV_higher": 0.87, "net_spin_moment_mu_B": 0, "new_bonds_angstrom": {"O107–H216": 0.99, "Hf115–O172": 2.18, "Hf116–O204": 2.59}}, {"eV_higher": 1.26, "net_spin_moment_mu_B": 0, "new_bonds_angstrom": {"O110–H216": 0.97, "Hf115–O172": 2.63}}, {"eV_higher": 2.1, "net_spin_moment_mu_B": 0, "new_bonds_angstrom": {"As11–H216": 1.51}, "broken_bonds_angstrom": {"As11–Ga20": 3.12}}, {"eV_higher": 2.21, "net_spin_moment_mu_B": 0, "new_bonds_angstrom": {"As14–H216": 1.52}, "broken_bonds_angstrom": {"As14–Ga22": 3.25}}]}}, {"charge": "0", "formation_energy_eV": {"HSE06": 0.46, "HISS": 0.54, "r²SCAN": 0.42}, "in_HSE06": {"net_spin_moment_mu_B": 1, "atoms": [{"atom": "H216", "bonds_angstrom": {"O106": 0.967}, "iao_charge": 0.39}, {"atom": "Hf189", "bonds_angstrom": {"O150": 1.997, "O152": 2.023, "O114": 2.096, "O162": 2.105, "O122": 2.114, "O161": 2.445, "H96": 2.446}, "iao_charge": 1.53, "iao_charge_in_the_clean_stack": 1.54}, {"atom": "O204", "bonds_angstrom": {"Hf156": 2.013, "Hf160": 2.034, "Hf116": 2.445}, "bond_angles_degrees": [83.9, 109.5, 157.1], "iao_charge": -0.78, "iao_charge_in_the_clean_stack": -0.78}], "new_bonds_angstrom": {"O106–H216": 0.97, "Hf116–O204": 2.44, "Hf124–O149": 2.72}, "broken_bonds_angstrom": {"Hf189–O204": 3.24}, "largest_move_of_a_host_atom_angstrom": {"within 5 Å": 0.33, "beyond": 0.82}, "hirshfeld_spins": {"Ga2": 0.24, "As11": 0.11, "Ga17": 0.09, "O102": 0.08}, "hyperfine_couplings_MHz": [{"atom": "Ga2", "isotope": "Ga-69", "isotropic": 2575.7, "principal_values": [2542.0, 2553.7, 2631.5]}, {"atom": "Ga17", "isotope": "Ga-69", "isotropic": 839.9, "principal_values": [820.4, 825.1, 874.3]}, {"atom": "As11", "isotope": "As-75", "isotropic": 701.2, "principal_values": [666.9, 696.2, 740.6]}, {"atom": "As10", "isotope": "As-75", "isotropic": 184.9, "principal_values": [173.4, 179.2, 202.2]}], "localised_orbitals": [{"eV": 1.37, "spin": "up", "filling": 1.0, "share_on_the_near_atoms": 0.48, "largest_shares": {"Ga2": 0.23, "As11": 0.11, "Ga17": 0.09, "O102": 0.08}}], "included_correction_for_periodic_images_eV": -0.05, "near_atoms_angstrom": {"H216": [0.0, 0.0, 0.0], "O106": [0.56, -0.72, -0.32], "O105": [-1.43, 1.68, -0.36], "Ga2": [1.68, -1.38, 1.12], "Hf124": [0.48, -0.94, -2.45], "O176": [0.97, 1.1, -2.34], "O197": [-1.76, -1.07, -2.14], "Hf191": [-2.77, 0.68, -1.73], "As11": [-0.26, -2.09, 2.62], "Ga1": [-2.09, 2.37, 1.26], "Hf194": [-0.09, 2.93, -1.78], "As10": [2.45, 0.61, 2.5], "O202": [2.37, -1.66, -2.41], "O110": [-3.74, -0.67, -0.38], "O164": [-1.69, 2.01, -2.8], "O155": [0.28, -3.04, -2.37], "O102": [3.26, -2.09, 0.18], "Hf116": [0.46, 0.48, -5.9], "Hf160": [2.82, -1.37, -5.98], "O161": [0.64, -1.35, -6.89], "O204": [2.57, 0.3, -7.11], "O162": [2.95, -2.8, -7.48], "Hf156": [2.49, 1.4, -8.79], "Hf189": [1.61, -2.16, -8.98], "O114": [-0.46, -2.4, -9.12], "O150": [1.3, -0.26, -9.49], "O122": [1.34, -4.12, -9.72], "O152": [3.35, -2.26, -10.0], "H96": [1.21, -2.08, -11.39]}}, "change of HSE06's formation energy in a cell of twice the area, eV": 0.02, "higher_forms_without_the_electronic_search": {"r²SCAN": [{"eV_higher": 0.86, "net_spin_moment_mu_B": 1, "new_bonds_angstrom": {"O107–H216": 0.99, "Hf115–O172": 2.18}}, {"eV_higher": 1.39, "net_spin_moment_mu_B": 1, "new_bonds_angstrom": {"As11–H216": 1.56}, "broken_bonds_angstrom": {"As11–Ga20": 2.87}}, {"eV_higher": 1.43, "net_spin_moment_mu_B": 1, "new_bonds_angstrom": {"As14–H216": 1.57}, "broken_bonds_angstrom": {"As14–Ga22": 2.9}}]}}, {"charge": "−1", "formation_energy_eV": {"HSE06": 1.55, "HISS": 1.79, "r²SCAN": 1.44}, "in_HSE06": {"net_spin_moment_mu_B": 0, "atoms": [{"atom": "H216", "bonds_angstrom": {"O106": 0.972}, "iao_charge": 0.38}, {"atom": "Ga2", "bonds_angstrom": {"O106": 1.929, "As11": 2.418, "Ga7": 2.451, "As10": 2.512}, "bond_angles_degrees": [96.0, 101.3, 111.7, 112.4, 112.7, 123.0], "iao_charge": 0.28, "iao_charge_in_the_clean_stack": 0.69}, {"atom": "O102", "bonds_angstrom": {"Ga7": 1.863, "Hf185": 1.886}, "bond_angles_degrees": [138.4], "iao_charge": -0.73, "iao_charge_in_the_clean_stack": -0.81}, {"atom": "Ga7", "bonds_angstrom": {"O102": 1.863, "Ga2": 2.451, "As15": 2.463, "As12": 2.647}, "bond_angles_degrees": [83.3, 89.7, 103.4, 108.0, 121.1, 153.8], "iao_charge": 0.36, "iao_charge_in_the_clean_stack": 0.65}, {"atom": "O111", "bonds_angstrom": {"Hf131": 1.938, "Hf195": 1.975}, "bond_angles_degrees": [115.7], "iao_charge": -0.74, "iao_charge_in_the_clean_stack": -0.78}, {"atom": "O184", "bonds_angstrom": {"Hf128": 2.063, "Hf131": 2.144, "Hf145": 2.309, "Hf200": 2.464}, "bond_angles_degrees": [89.9, 98.3, 101.0, 102.9, 125.5, 129.6], "iao_charge": -0.79, "iao_charge_in_the_clean_stack": -0.78}, {"atom": "Hf195", "bonds_angstrom": {"O111": 1.975, "O133": 2.001, "O136": 2.082, "H112": 2.153, "O186": 2.182, "O210": 2.182, "O208": 2.319}, "iao_charge": 1.49, "iao_charge_in_the_clean_stack": 1.52}, {"atom": "Hf189", "bonds_angstrom": {"O150": 1.993, "O152": 2.012, "O162": 2.102, "O114": 2.106, "O122": 2.129, "H96": 2.439, "O161": 2.478}, "iao_charge": 1.53, "iao_charge_in_the_clean_stack": 1.54}], "new_bonds_angstrom": {"Ga2–Ga7": 2.45, "O106–H216": 0.97, "Hf115–O172": 2.47, "O184–Hf200": 2.46}, "broken_bonds_angstrom": {"Ga2–O102": 3.07, "Ga7–O111": 3.42, "O184–Hf195": 3.08, "Hf189–O204": 3.09}, "largest_move_of_a_host_atom_angstrom": {"within 5 Å": 1.16, "beyond": 0.59}, "included_correction_for_periodic_images_eV": 0.06, "near_atoms_angstrom": {"H216": [-0.21, 0.07, 0.02], "O106": [0.35, -0.7, -0.16], "O105": [-1.46, 1.63, -0.32], "Ga2": [1.29, -1.22, 1.44], "Hf124": [0.41, -1.06, -2.29], "O176": [0.98, 0.94, -2.28], "O197": [-1.83, -1.15, -2.13], "Hf191": [-2.79, 0.63, -1.74], "Hf194": [-0.12, 2.87, -1.76], "Ga1": [-2.1, 2.37, 1.31], "As11": [-0.5, -2.15, 2.76], "As10": [2.37, 0.74, 2.59], "O202": [2.29, -1.77, -2.39], "O164": [-1.69, 1.96, -2.78], "O110": [-3.78, -0.66, -0.35], "O155": [0.19, -3.12, -2.34], "O102": [4.01, -1.58, 0.06], "Ga7": [3.29, -2.64, 1.42], "Hf185": [4.26, -1.66, -1.8], "Hf145": [2.08, -3.86, -3.01], "Hf131": [2.62, 4.57, -1.24], "O186": [3.99, -3.62, -2.29], "As12": [2.43, -4.93, 2.44], "O133": [-5.25, -3.24, -0.72], "As15": [5.33, -1.99, 2.63], "Hf200": [1.47, 4.11, -4.51], "O208": [-3.62, -5.3, -1.62], "O111": [3.82, -5.52, -0.37], "O184": [3.08, 5.4, -3.16], "O161": [0.74, -1.33, -6.88], "O210": [-5.52, 4.19, -1.29], "Hf195": [5.42, -5.0, -1.4], "H112": [-5.15, -5.45, 0.56], "Hf128": [4.58, 4.9, -4.49], "O136": [-5.47, -5.3, -3.41], "O162": [3.01, -2.85, -7.51], "Hf189": [1.7, -2.17, -9.0], "O114": [-0.39, -2.41, -9.14], "O150": [1.37, -0.28, -9.54], "O122": [1.4, -4.14, -9.75], "O152": [3.42, -2.3, -10.04], "H96": [1.26, -2.05, -11.4]}}, "change of HSE06's formation energy in a cell of twice the area, eV": -0.08, "higher_forms_without_the_electronic_search": {"HSE06": [{"eV_higher": 0.2, "net_spin_moment_mu_B": 0, "new_bonds_angstrom": {"Ga3–H216": 1.79, "Hf115–H216": 2.18}}], "r²SCAN": [{"eV_higher": 0.08, "net_spin_moment_mu_B": 0, "new_bonds_angstrom": {"Ga2–Ga7": 2.58, "O106–H216": 0.97, "Hf115–O172": 2.56, "Hf116–O204": 2.53, "Hf124–O149": 2.8}, "broken_bonds_angstrom": {"Ga2–O102": 2.71}}, {"eV_higher": 0.12, "net_spin_moment_mu_B": 0, "new_bonds_angstrom": {"Ga2–H216": 1.67, "Ga7–H216": 1.85}}, {"eV_higher": 0.18, "net_spin_moment_mu_B": 0, "new_bonds_angstrom": {"Ga6–H216": 1.79, "O103–Hf185": 2.32, "Hf115–H216": 2.15, "Hf189–O204": 2.54}, "broken_bonds_angstrom": {"O103–Hf212": 3.24}}, {"eV_higher": 0.25, "net_spin_moment_mu_B": 0, "new_bonds_angstrom": {"Ga6–H216": 1.64, "Hf115–H216": 2.43, "Hf189–O204": 2.5}, "broken_bonds_angstrom": {"Ga6–O103": 2.97}}, {"eV_higher": 0.32, "net_spin_moment_mu_B": 0, "new_bonds_angstrom": {"Ga17–H216": 1.63, "Hf189–O204": 2.53}, "broken_bonds_angstrom": {"Ga17–As25": 3.04}}, {"eV_higher": 0.64, "net_spin_moment_mu_B": 0, "new_bonds_angstrom": {"Ga1–H216": 1.7, "Hf189–O204": 2.5, "Hf191–H216": 1.95}}, {"eV_higher": 0.86, "net_spin_moment_mu_B": 0, "new_bonds_angstrom": {"Hf115–O172": 2.57, "Hf116–O204": 2.79, "Hf124–O149": 2.5, "O158–Hf165": 2.28, "O158–Hf215": 2.63, "Hf191–H216": 1.88}, "broken_bonds_angstrom": {"Hf124–O197": 3.02, "O158–Hf191": 3.46}}, {"eV_higher": 1.4, "net_spin_moment_mu_B": 0, "new_bonds_angstrom": {"As14–H216": 1.59, "Hf189–O204": 2.49}, "broken_bonds_angstrom": {"As14–Ga22": 2.86}}]}}], "agreement_of_the_functionals": {"formation_energies_of_one_sign": "3 of 3"}, "run_times": ["r²SCAN relaxation in our DFT code (215 atoms): 188 s on 16 vCPUs (AMD EPYC).", "search of the defect's forms with the learned potential PET-MAD, 2 runs (216 atoms): 328 to 516 s each on 16 vCPUs (AMD EPYC, Intel Xeon).", "r²SCAN single point with a search for lower states in our DFT code (215 atoms): 187 s on 32 vCPUs (AMD EPYC).", "r²SCAN rough single points on the proposed forms in our DFT code, 8 runs (216 atoms): 193 to 283 s each on 16 vCPUs (AMD EPYC 9755, Intel Xeon 6975P-C).", "r²SCAN relaxation in our DFT code, 32 runs (215 to 216 atoms): 14 to 42 s each on one H100.", "relaxations with a learned potential, and not DFT, 6 runs (216 atoms): 8 to 26 s each on one shared H100.", "r²SCAN single point with a search for lower states in our DFT code, 4 runs (216 atoms): 18 to 19 s each on one H100.", "HSE06 relaxation in our DFT code (215 atoms): 30 s on one H200.", "HSE06 single point with a search for lower states in our DFT code (215 atoms): 75 s on one H200.", "HSE06 relaxation in our DFT code, 8 runs (216 to 431 atoms): 24 to 166 s each on one H100.", "HSE06 single point with a search for lower states in our DFT code, 4 runs (216 atoms): 63 to 68 s each on one H100.", "HISS single point with a search for lower states in our DFT code, 3 runs (216 atoms): 74 to 88 s each on one H100.", "HISS single point with a search for lower states in our DFT code (215 atoms): 84 s on one H200.", "TASK single point with a search for lower states in our DFT code, 3 runs (216 atoms): 20 s each on one H100.", "TASK single point with a search for lower states in our DFT code (215 atoms): 180 s on 32 vCPUs (AMD EPYC)."]}